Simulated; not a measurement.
{"formula": "Ti2Se", "space_group": "C2/m", "property": "altermagnetism and spin splitting", "method": {"name": "r²SCAN", "program": "dft", "known_error": "Its classing of a given order agreed with a second analysis for all 137 antiferromagnets in our tests, so it is as sure as the calculated order and structure."}, "notes": ["The remaining notes are on the crystal's structure and ground state.", "r²SCAN can give a metal moments that are too large, or that the real one lacks, and can choose the wrong order."], "caution": "The crystal's structure or ground state is in some doubt; see the notes after the results.", "structure": {"cell": {"a": 13.922, "b": 3.445, "c": 9.168, "beta": 90.38}, "sites": [["Ti", "4i", 0.0812, 0, 0.4128], ["Ti", "4i", 0.2101, 0, 0.1226], ["Ti", "4i", 0.2632, 0, 0.6159], ["Ti", "4i", 0.404, 0, 0.3471], ["Se", "4i", 0.1519, 0, 0.8558], ["Se", "4i", 0.421, 0, 0.7987]], "relaxed_in": "r²SCAN", "starting_structure": "a calculated one from the Alexandria database"}, "values": {"is_altermagnet": false, "largest_spin_moment_within_a_sphere_μB": 0.74}, "ground_state": {"method": "r²SCAN", "program": "dft", "energy_above_hull_meV_per_atom": 31, "magnetic_order": "antiferromagnetic", "kind_of_order_is_decided_in_this_method": false}, "notes_on_the_results": {"notes": ["In the calculated order, spins are opposed in half of the Ti3–Ti3 pairs at 2.76 Å and in half of the Ti3–Ti4 pairs at 2.92 Å. An element's sites are numbered as they come in the structure. The real crystal's pattern can be another.", "It isn't an altermagnet, since a translation takes one spin's atoms to the other's, which makes the two spins' bands the same at every k-point. None of the orders that were searched is one.", "The remaining notes are on the crystal's structure and ground state.", "The crystal lies 31 meV per atom above another structure of this formula, a measured one (COD 8103791) in space group Pnnm.", "The magnetic order is undecided, since the lowest states are too close to rank with confidence.", "In its magnetic order, a distortion strains the crystal by up to 0.3% and shifts atoms by up to 0.02 Å, which is averaged out in the structure that is given."]}}